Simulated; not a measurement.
{"formula": "K2HgSe", "space_group": "Fm-3m", "property": "band gap", "method": {"name": "HSE06, without phonons or spin–orbit coupling, but for the values that name the coupling", "program": "dft", "known_error": "In our tests on 150 semiconductors to which it gave 1 to 4 eV, HSE06 missed the measured gap by 0.3 eV on average, and was up to about 1 eV too narrow in ionic ones."}, "notes": ["The change that spin–orbit coupling makes to the gap is from HSE06 made self-consistent with it.", "In our tests on 16 gaps under 4 eV, HSE06 with the coupling was 0.2 eV narrower than measured on average, and it can be 1 eV narrower in an ionic crystal."], "structure": {"cell": {"a": 7.853}, "sites": [["K", "8c", 0.25, 0.25, 0.25], ["Hg", "4a", 0, 0, 0], ["Se", "4b", 0.5, 0.5, 0.5]], "relaxed_in": "r²SCAN+rVV10", "starting_structure": "a calculated one from the Alexandria database"}, "values": {"band_gap_eV": 2.49, "gap_type": "direct", "valence_top_at": "L", "conduction_bottom_at": "L", "least_direct_gap_eV": 2.49, "band_gap_with_spin_orbit_eV": 2.25, "least_direct_gap_with_spin_orbit_eV": 2.25}, "ground_state": {"method": "r²SCAN+rVV10", "program": "dft", "energy_above_hull_meV_per_atom": 42, "band_gap_eV": 2.21, "band_gap_with_spin_orbit_eV": 1.94, "magnetic_order": "none"}, "run_times": {"this_property": ["HSE06 single point with band energies, 2 runs (4 atoms, bands at 1 k-point): 3 s (3×3×3 k-mesh) and 9 s (4×4×4 k-mesh) on 16 vCPUs.", "HSE06+SOC single point with band energies (4 atoms, 3×3×3 k-mesh, bands at 1 k-point): 24 s on 16 vCPUs (Intel Xeon).", "Together these used 9.6 vCPU-minutes."]}}